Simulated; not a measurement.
{"formula": "Mn3Pd2Te8", "space_group": "C2/m", "property": "Bader charges", "method": {"name": "r²SCAN+rVV10, with Bader's analysis of the density", "program": "our DFT code", "known_error": "In our tests on over 100 crystals, our DFT code's and VASP's mean charges of an element differed by 0.01 e in the median, and by about 0.3 e at most, in perchlorates, where our DFT code's match a calculation with all the electrons."}, "notes": ["Sites are numbered by element in the order of the structure's list, and are given only where an element's atoms differ by 0.05 e or more.", "A Bader charge is not an oxidation state: in a salt it's usually smaller, and in an alloy it also counts how the atoms share the space.", "Our own script averages the atoms' charges, and gives any maximum of the density on a bond between two like atoms of a non-metal or metalloid to those atoms.", "Electrons between the atoms, as in an electride, count as an atom's unless the density has a maximum there.", "The values leave out spin–orbit coupling.", "The remaining notes are on the crystal's structure and ground state.", "r²SCAN+rVV10 can give a metal moments that are too large, or that the real one lacks, and can choose the wrong order."], "structure": {"cell": {"a": 13.712, "b": 7.824, "c": 6.552, "beta": 109.07}, "sites": [["Mn", "2a", 0, 0, 0], ["Mn", "4h", 0, 0.2541, 0.5], ["Pd", "4i", 0.2526, 0, 0.4858], ["Te", "4i", 0.1225, 0, 0.7364], ["Te", "4i", 0.3817, 0, 0.2467], ["Te", "8j", 0.127, 0.249, 0.2556]], "relaxed_in": "r²SCAN+rVV10", "starting_structure": "a calculated one from the Alexandria database"}, "values": {"mean_charges_e": {"Mn": 0.87, "Pd": -0.08, "Te": -0.31}, "charges_of_unlike_sites_e": {"Te1": -0.43, "Te2": -0.28, "Te3": -0.26}, "mean_basin_volumes_Å3": {"Mn": 12.6, "Pd": 18.1, "Te": 32.3}}, "ground_state": {"method": "r²SCAN+rVV10", "program": "our DFT code", "energy_above_hull_meV_per_atom": 95, "magnetic_order": "antiferromagnetic"}, "run_times": {"this_property": ["Our DFT code, r²SCAN+rVV10 single point with Bader charges (26 atoms, 144 k-points, spin-polarised): 3.9 min on 16 vCPUs (Intel Xeon)."]}}